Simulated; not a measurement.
{"formula": "RbClO3", "space_group": "R3m", "property": "the optical frequencies, with the atoms that move in each", "method": {"name": "lattice dynamics at Γ, starting from the crystal as relaxed in r²SCAN", "program": "our DFT code", "run_in": "r²SCAN", "as_run": ["Our DFT code calculated the vibrations at Γ by perturbation theory in r²SCAN, for the relaxed crystal."], "in_general": "The harmonic frequencies at the zone centre of the primitive cell are calculated in the ground state's own method and magnetic order, for a metal or an insulator. They leave out the longitudinal shift, anharmonicity and the rest of the zone, so they can't show that a crystal is stable. Against 15 or more crystals' measurements, r²SCAN's and HSE06's highest frequency was typically 2 or 3% off, more if soft. Our DFT code gives the force constants, or VASP the forces on displaced atoms, from which our own scripts take them. The scripts impose the crystal's symmetry and the acoustic sum rule, and find the modes."}, "notes": ["Our DFT code calculated the vibrations at Γ by perturbation theory in r²SCAN, for the relaxed crystal."], "structure": {"cell": {"a": 6.077, "c": 8.113}, "sites": [["Rb", "3a", 0, 0, 0], ["Cl", "3a", 0, 0, 0.4665], ["O", "9b", 0.1314, 0.8686, 0.3961]], "relaxed_in": "r²SCAN", "starting_structure": "a measured one from the Crystallography Open Database"}, "values": {"lowest_optical_vibration_at_Γ_in_cm⁻¹": 79, "highest_vibration_at_Γ_without_the_longitudinal_shift_in_cm⁻¹": 945}, "notes_on_the_results": {"notes": ["Optical vibrations at Γ in cm⁻¹, each with the element that has the largest share of its kinetic energy: 79 (49% Rb), 102 (×2, 49% Rb), 130 (100% O), 147 (×2, 94% O), 480 (×2, 87% O), 609 (69% O), 938 (73% O), 945 (×2, 61% O). In a polar crystal these are the transverse frequencies.", "Each element's frequency in cm⁻¹, if one of its atoms moved in every primitive cell, all in step, with the other atoms held, as a root mean square over sites and directions: Rb 67, Cl 608 and O 523. The root mean square of all the frequencies at Γ, with the three acoustic ones as zero, is 489 cm⁻¹."]}, "run_times": {"this_calculation": ["Our DFT code, r²SCAN DFPT Γ-point phonons with their ground state (5 atoms, 108 k-points): 15 s on 4 vCPUs (Intel Xeon)."]}}